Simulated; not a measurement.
{"formula": "LiPaN2", "space_group": "I4_1/amd", "property": "relaxed structure and formation energy", "method": {"name": "r²SCAN", "program": "dft", "known_error": "On compounds of Pa to Cm in our tests, with or without rVV10, it missed over 50 measured formation enthalpies by 0.07 to 0.08 eV per atom and 147 volumes by 2.2% on average. Its competing phases and elements may have used any of our builds. Put on one zero, their energies agreed within 0.13 meV per atom in nine of ten, but about one magnetic run in fifty ended in another state."}, "notes": ["A learned potential took the relaxation's first steps, and DFT finished it. No distortion of lower symmetry was looked for, except any that an order of spins or orbitals brings, so the crystal may be unstable against one.", "The values with spin–orbit coupling rest on a further run, with no atom moved. All the others leave it out. With Pa to Cm we haven't tested the coupling's effect on the formation energy against measurement, and it can differ much between functionals and between programs.", "The hull is built from a list of measured and predicted phases of these elements, in the same method. Most of those were relaxed by a learned potential and then loosely by DFT, which in a few left the potential's cell as it was.", "In our tests the cohesive energies of Th to Cm missed by up to 1 eV per atom.", "The formation energy is relative to bcc Li, tetragonal Pa and N₂ molecules.", "Our list of phases has no other structure of this formula, so none was compared.", "Few compounds of Pa have been made, so a missing competing phase is likelier than usual.", "Protactinium has no stable isotope, so this crystal is radioactive.", "The gap in r²SCAN is typically 20 to 30% too narrow, by our tests.", "With spin–orbit coupling a gap in r²SCAN is usually too narrow, so it needn't be nearer the real one than the gap without."], "structure": {"origin_choice": 2, "cell": {"a": 4.413, "c": 11.441}, "sites": [["Li", "4a", 0, 0.75, 0.125], ["Pa", "4b", 0, 0.25, 0.375], ["N", "8e", 0, 0.25, 0.1682]], "relaxed_in": "r²SCAN", "before_relaxation": {"source": "a calculated one from the Alexandria database", "space_group": "I4_1/amd", "origin_choice": 2, "cell": {"a": 4.428, "c": 11.462}, "sites": [["Li", "4a", 0, 0.75, 0.125], ["Pa", "4b", 0, 0.25, 0.375], ["N", "8e", 0, 0.25, 0.1686]]}}, "values": {"formation_energy_eV_per_atom": -1.607, "energy_above_hull_meV_per_atom": 0, "cohesive_energy_eV_per_atom": 5.99, "band_gap_eV": 1.98, "gap_is_direct": false, "least_direct_gap_eV": 2.03, "density_g_per_cm3": 7.93, "volume_Å3_per_atom": 13.92, "magnetic_order": "none", "formation_energy_with_spin_orbit_eV_per_atom": -1.631, "band_gap_with_spin_orbit_eV": 1.52, "least_direct_gap_with_spin_orbit_eV": 1.52, "dimensions_of_bonding": 3, "is_polar": false, "nearest_neighbours_Å": {"Li–N": 2.26, "Pa–N": 2.26}, "neighbours": {"Li": "4 N at 2.26 Å [LiN₄, with angles of 93 and 155°]", "Pa": "6 N (4 at 2.26 and 2 at 2.37 Å), 8 Li (4 at 3.12 and 4 at 3.61 Å) and 4 Pa at 3.61 Å", "N": "2 Li at 2.26 Å and 3 Pa (2 at 2.26 and 1 at 2.37 Å)"}, "shortest_distances_of_other_pairs_Å": {"Li–Li": 3.61}, "lowest_mixture_of_other_formulas": [{"formula": "Li9Pa3N8", "space_group": "Cm", "share_of_atoms": 0.556, "formation_energy_eV_per_atom": -1.172, "structure_is_from": "our own calculations"}, {"formula": "Pa7N12", "space_group": "R-3", "share_of_atoms": 0.31, "formation_energy_eV_per_atom": -1.9, "structure_is_by_analogy": true}, {"formula": "Pa16N25", "space_group": "R3", "share_of_atoms": 0.134, "formation_energy_eV_per_atom": -1.964, "structure_is_by_analogy": true}], "energy_above_that_mixture_meV_per_atom": -103}, "notes_on_the_results": {"notes": ["Through its 4 N, Li shares edges with 4 Pa, and corners with 4 Li (Li–N–Li 155°) and 4 Pa. Through its 6 N, Pa shares edges with 4 Li and 4 Pa, and corners with 4 Li and 4 Pa (Pa–N–Pa 155°).", "The relaxed crystal is itself among the listed phases, one built by analogy with a form of LiUN₂.", "No moments survive from a start with parallel spins.", "The band gap is indirect, from Γ to a point near k = (0.5, 0.2, 0.5). The least direct gap lies at Γ. Here k is in the reciprocal axes of the conventional cell."]}, "run_times": {"relaxation_and_ground_state": ["The learned potential PET-MAD, first guess at the structure, which DFT may not use (8 atoms): 15 s on 4 vCPUs (Intel Xeon).", "r²SCAN single point, 3 runs (8 atoms): from 6 s (75 k-points) to 9 s (400 k-points) on 4 vCPUs (AMD EPYC), summing to 22 s.", "r²SCAN relaxation (8 atoms, 75 k-points, 6 steps): 10 s on 4 vCPUs (AMD EPYC).", "r²SCAN single point with band energies, 2 runs (8 atoms, 75 k-points): 7 s (bands at 61 k-points) and 7 s (bands at 13 k-points) on 4 vCPUs (AMD EPYC).", "r²SCAN+SOC single point with band energies (8 atoms, 75 k-points, bands at 10 k-points): 11 s on 4 vCPUs (AMD EPYC).", "r²SCAN+SOC single point with band energies (8 atoms, 75 k-points, with a search for the band edges over many further k-points): 7 s on 16 vCPUs (Intel Xeon).", "Together these used 6.7 vCPU-minutes."]}}